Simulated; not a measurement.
{"formula": "La2RuRh3As4", "space_group": "P-4m2", "property": "electric field gradients and quadrupole couplings", "method": {"name": "r²SCAN", "program": "dft", "known_error": "In our tests on 74 crystals, 83 quadrupole couplings of various elements lay typically 10% from the measured ones, and within 25% four times in five, though small ones can be far off."}, "notes": ["The gradients are for atoms at rest. Vzz is the tensor's principal value of largest size. A coupling is the size of eQVzz/h, for the isotope's tabulated quadrupole moment Q (Stone, IAEA, INDC(NDS)-0833, 2021). A site's number counts its element's sites in the structure's order."], "caution": "Some of these results are doubtful; see the notes after them.", "structure": {"cell": {"a": 4.32, "c": 9.921}, "sites": [["La", "2g", 0, 0.5, 0.258], ["Ru", "1a", 0, 0, 0], ["Rh", "1b", 0.5, 0.5, 0], ["Rh", "2g", 0, 0.5, 0.6175], ["As", "1c", 0.5, 0.5, 0.5], ["As", "1d", 0, 0, 0.5], ["As", "2g", 0, 0.5, 0.8681]], "relaxed_in": "r²SCAN", "starting_structure": "a calculated one from the Alexandria database"}, "values": {"sites": {"La": {"Vzz_1e21_V_per_m2": 0.41, "asymmetry": 0.87, "isotope": "139La", "quadrupole_coupling_size_MHz": 2.03, "highest_NQR_line_MHz": 0.399}, "Ru": {"Vzz_1e21_V_per_m2": -5.64, "asymmetry": 0.0, "isotope": "101Ru", "quadrupole_coupling_size_MHz": 62.7, "highest_NQR_line_MHz": 18.8}, "Rh1": {"Vzz_1e21_V_per_m2": -4.49, "asymmetry": 0.0}, "Rh2": {"Vzz_1e21_V_per_m2": -2.3, "asymmetry": 0.04}, "As1": {"Vzz_1e21_V_per_m2": -9.25, "asymmetry": 0.0, "Vzz_axis": "along c", "isotope": "75As", "quadrupole_coupling_size_MHz": 69.6, "highest_NQR_line_MHz": 34.8}, "As2": {"Vzz_1e21_V_per_m2": -9.61, "asymmetry": 0.0, "Vzz_axis": "along c", "isotope": "75As", "quadrupole_coupling_size_MHz": 72.3, "highest_NQR_line_MHz": 36.1}, "As3": {"Vzz_1e21_V_per_m2": 3.02, "asymmetry": 0.92, "Vzz_axis": "at right angles to c", "isotope": "75As", "quadrupole_coupling_size_MHz": 22.7, "highest_NQR_line_MHz": 12.8}}}, "ground_state": {"method": "r²SCAN", "program": "dft", "energy_above_hull_meV_per_atom": 0, "magnetic_order": "none"}, "notes_on_the_results": {"notes": ["By Löwdin's projections, As1's p orbital along the axis of Vzz holds 1.27 electrons, and the two across it 1.11 each on average; As2's p orbital along the axis of Vzz holds 1.27 electrons, and the two across it 1.10 each on average; As3's p orbital along the axis of Vzz holds 1.18 electrons, and the two across it 1.19 each on average. These counts move charge from anions to cations, so they compare only between sites with like neighbours, and to about 0.03 electron. In our tests an imbalance of under 0.2 electron followed the gradient poorly.", "At La, Ru, Rh1 and Rh2, a coarser mesh of k-points may change the gradient by up to a quarter, or by 0.04 × 10²¹ V/m² where it is small.", "Where the asymmetry is near 1, Vzz's sign and axis say little."]}, "run_times": {"this_property": ["r²SCAN single point with electric field gradients (10 atoms, 2,250 k-points): 43 s on 16 vCPUs (AMD EPYC).", "r²SCAN single point with electric field gradients (10 atoms, 1,024 k-points): 69 s on 4 vCPUs (AMD EPYC).", "r²SCAN single point (10 atoms, 486 k-points): 52 s on 4 vCPUs (AMD EPYC).", "Together these used 20 vCPU-minutes."]}}